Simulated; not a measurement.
{"formula": "C2H6BF4N5", "space_group": "P-1", "property": "effective masses", "method": {"name": "r²SCAN+rVV10 without spin–orbit coupling or phonons, as the bare bands' conductivity masses, averaged over each edge's carriers at 300 K", "program": "The DFT code and BoltzTraP2 26.3.1"}, "notes": ["A carrier's mass is the harmonic mean over directions.", "The distance to the next band is the least at one k-point, among the states within 0.1 eV of the edge.", "A density-of-states mass gives the effective density of states at 300 K, and can lie under the conductivity mass where a band isn't parabolic.", "Values are capped at 50 mₑ. A heavier mass is only rough, and the interpolation's noise can make it far too light.", "Coordinates of k are in the reciprocal axes of the conventional cell.", "The remaining notes are on the crystal's structure and ground state.", "In a crystal of molecules, the gap in r²SCAN+rVV10 was typically 35 to 45% narrower than by G₀W₀ in our tests."], "structure": {"cell": {"a": 5.122, "b": 7.388, "c": 8.864, "alpha": 104.73, "beta": 83.32, "gamma": 96.2}, "sites": [["C", "2i", 0.002, 0.3926, 0.1866], ["C", "2i", 0.2149, 0.5651, 0.382], ["H", "2i", 0.0781, 0.3232, 0.7139], ["H", "2i", 0.1894, 0.8014, 0.9737], ["H", "2i", 0.2026, 0.1572, 0.1831], ["H", "2i", 0.2463, 0.8422, 0.4914], ["H", "2i", 0.2943, 0.5777, 0.9334], ["H", "2i", 0.4373, 0.7005, 0.5546], ["B", "2i", 0.383, 0.131, 0.8102], ["N", "2i", 0.0264, 0.5662, 0.2837], ["N", "2i", 0.1546, 0.6621, 0.9288], ["N", "2i", 0.1731, 0.2945, 0.2263], ["N", "2i", 0.2788, 0.7127, 0.4986], ["N", "2i", 0.3086, 0.3995, 0.3501], ["F", "2i", 0.2355, 0.0459, 0.9205], ["F", "2i", 0.2382, 0.1076, 0.68], ["F", "2i", 0.3767, 0.9492, 0.2363], ["F", "2i", 0.4287, 0.3244, 0.8772]], "relaxed_in": "r²SCAN+rVV10", "starting_structure": "a calculated one from the Materials Project"}, "values": {"electron_mass_mₑ": 4.5, "electron_masses_by_direction_mₑ": {"at 24° from a": 1.9, "at 5° from [10−1]": 13, "at 6° from the normal to the ac plane": 23}, "electron_density_of_states_mass_mₑ": 7.1, "effective_density_of_conduction_states_at_300_K_per_cm3": 4.7e+20, "conduction_bottom_at": "zone-boundary point k = (0.5, 0, 0.5)", "distance_to_the_next_conduction_band_eV": 0.01, "hole_mass_mₑ": 21, "hole_masses_by_direction_mₑ": {"at 14° from a": 9.6, "at 11° from [10−1]": 25, "normal to the ac plane": "over 50"}, "hole_density_of_states_mass_mₑ": 16, "effective_density_of_valence_states_at_300_K_per_cm3": 1.7e+21, "valence_top_at": "Γ", "distance_to_the_next_valence_band_eV": 0.12}, "ground_state": {"method": "r²SCAN+rVV10", "program": "dft", "energy_above_hull_meV_per_atom": 81, "magnetic_order": "none"}, "notes_on_the_results": {"notes": ["Holes, whose edge lies at Γ: 9.57 mₑ at 14° from a, 24.8 at 11° from [10−1] and 750 normal to the ac plane, with a harmonic mean of 20.5. Their density-of-states mass, with all bands and valleys, is 16.3 mₑ. At the edge's own wavevector, the next band lies 0.30 eV lower. Among the states within 0.1 eV of the edge, that vertical distance falls to about 0.12 eV."], "on_the_method": {"known_error": "We have no test on crystals of molecules or on bands as narrow as its electrons' and holes', whose masses depend strongly on the functional, and whose real carriers often hop as small polarons."}}, "run_times": {"this_property": ["r²SCAN+rVV10 single point with band energies, 5 runs (36 atoms, 36 k-points): from 9 s (bands at 85 k-points) to 16 s (bands at 320 k-points) on 16 vCPUs (AMD EPYC), summing to 63 s.", "BoltzTraP2, band interpolation and Boltzmann transport (36 atoms, 5 bands, 605 irreducible k-points): 8 s on 4 vCPUs (AMD EPYC).", "Together these used 17 vCPU-minutes."]}}